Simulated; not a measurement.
{"fragment": "Mo(PF3)2", "formula": "MoP2F6", "face": "β-Mo₂N(001)", "about": "Part of a network of reactions for the thermal atomic layer deposition of Mo2N on itself. The slab was cut from the crystal at rev-vdW-DF2's lattice (a = 4.244, c = 7.987 Å), and is 10.3 Å thick, with its lowest 67% of atoms held and Mo and N outermost. In rev-vdW-DF2 it had the lowest surface energy of 12 endings with the film's own formula, of 8 low-index faces that aren't polar, each in its smallest cell. In rev-vdW-DF2's tests of this slab with Cl, CO and an adatom, a finer k-mesh than the energies' moved an energy of adsorption by up to 0.03 eV (1.3%), a wider cell (where the site was the same) by 0.01 eV (0.4%), and more held layers by 0.01 eV (0.6%), where the percentages are of those energies' mean size. In rev-vdW-DF2 3.5% of the bulk crystal's phonon modes are imaginary, down to 125i cm⁻¹, so it may distort, though this slab didn't. By that functional's static energies this ending would take up more N wherever the film is stable, so a lone fragment here binds to a face that would probably be partly covered. Vibrations are taken on a rigid slab, so by the reduced mass the stretch of a bond to one of its N, other than H's, can be a quarter or more too low. The film is taken to be this form of the crystal, though it may grow in another, or be amorphous.", "method": "Plane-wave PAW DFT. rev-vdW-DF2 made the structures and vibrations, from starts that learned potentials proposed, and r²SCAN+rVV10, optB88-vdW and RPBE are single points on those structures. optB88-vdW is close kin to rev-vdW-DF2, so their agreement shows little, and RPBE has no dispersion, so it binds large fragments too weakly. A star marks what is adsorbed. Each fragment is alone in its cell on a clean face, where a film that grows is crowded and rough. Energies are electronic, with no zero-point energy unless they say so. The slab is Mo72N36, with its lowest 72 atoms held, in a cell of 1.08 nm² by 27.5 Å, with a dipole correction. Its k-mesh is 2×2 shifted for structures and 3×3 shifted for energies, which are extrapolated from a Gaussian smearing of 0.2 eV. Each energy had a search for lower electronic states. rev-vdW-DF2's also tested for a magnet, and the other methods have spin only where it found one. Free molecules and solids were relaxed in rev-vdW-DF2 too, in cells and meshes of their own, and each method has one cutoff for them and the slab. Atoms count as bonded within 1.22 times the sum of their covalent radii plus 0.1 Å, and hollows of different stacking aren't told apart. Wavenumbers are with the slab held still, so by the reduced mass the stretch of a bond to one of its atoms is too low, by up to about half where that atom is much the lighter.", "search": "The learned potential PET-MAD relaxed 112 starts, which were made by docking it at random sites. It then tried 96 changes to the lowest. Another learned potential relaxed 144 more starts. DFT relaxed 3 of the proposed structures.", "known_errors": ["Against 9 binding energies of H, O and small molecules on Ru, Rh and Ir, derived from measurements, the mean absolute error was 0.33 eV (29% of the mean size) in rev-vdW-DF2, 0.49 (43%) in r²SCAN+rVV10, 0.33 (29%) in optB88-vdW and 0.29 (25%) in RPBE. In rev-vdW-DF2, all of them were too strong. RPBE's error is mostly that of NH₃ and two alkanes, which it binds too weakly or not at all. In rev-vdW-DF2, 7 differences between them of over 0.2 eV (0.61 on average) were 25% off, and 100% had the right sign. So rev-vdW-DF2 missed our pass mark (0.2 eV and 25%, with differences under 50% off and 85% right in sign). Trends between faces are barely tested. No measured case had a halogen, a precursor or a large ligand, or was on Mo or a compound.", "In all 26 whole reactions that were checked against tabulated enthalpies (of metal halides, carbonyls and RuO₄), all four methods put the way from the gaseous precursor to the film too far uphill, by a mean 1.6 to 1.9 eV a molecule (47% to 57% of the mean size). Their spread doesn't show this error, and how it's shared among the steps is unknown.", "A random 75 early fragments were searched again, about three times as hard and from another seed. In rev-vdW-DF2 that found a state over 0.1 eV lower (3% of a mean formation energy) in 6 of them, by at most 0.8 eV. The larger ones among them had had about 50 to 65 starts on PET-MAD, where later ones have 112."], "first_starts_that_became_something_else_on_PET-MAD": {"Mo(PF2)(PF3)* + F*": 19, "Mo(PF2)F(PF3)*": 9, "Mo(PF)F(PF3)* + F*": 7, "Mo(PF)(PF3)* + 2 F*": 4, "others": 20}, "formation_energy_eV": {"reaction": "Mo(solid) + 6 HF(g) + 2 PH3(g) → Mo(PF3)2* + 6 H2(g)", "rev-vdW-DF2": -4.4, "r²SCAN+rVV10": -5.13, "optB88-vdW": -4.82, "RPBE": -1.91, "range": "3.22 eV, 79% of their mean size (0.73 eV without RPBE)", "signs": "agree"}, "in_rev-vdW-DF2": {"bonded": "Mo to 3 Mo and 1 N; F to 1 Mo (×4)", "bonds_to_the_slab_Å": {"Mo1–N(s)": [2.1], "Mo1–Mo(s)": [2.28, 3.03, 3.03], "F2–Mo(s)": [2.45], "F5–Mo(s)": [2.31], "F8–Mo(s)": [2.42], "F9–Mo(s)": [2.31]}, "own_bonds_Å": {"Mo1–P3": 2.3, "F2–P3": 1.69, "P3–F4": 1.59, "P3–F5": 1.7, "Mo1–P7": 2.3, "F6–P7": 1.6, "P7–F8": 1.7, "P7–F9": 1.7}, "bader_charge_e": -0.78, "bader_charges_e": {"Mo1": 0.43, "F2": -0.81, "P3": 1.79, "F4": -0.79, "F5": -0.8, "F6": -0.79, "P7": 1.77, "F8": -0.8, "F9": -0.79}, "work_function_eV": {"clean": 4.15, "with_it": 4.81}, "d_band_centre_of_the_bonded_atoms_when_clean_eV": -0.31, "largest_move_of_a_slab_atom_Å": 0.26, "wavenumbers_cm-1": "61 66 83 99 109 130 134 137 165 172 202 206 254 272 285 330 339 347 363 473 478 493 504 535 551 764 793", "poses_and_their_eV_above_it_on_the_structures_mesh": [["Mo to 3 Mo and 1 N; F to 1 Mo (×4)", 0.0], ["Mo to 3 Mo and 1 N; F to 1 Mo (×4)", 0.27]], "structure_Å": "Mo1 0.00 0.00 1.60; F2 -1.74 -3.15 2.02; P3 -0.45 -2.11 2.39; F4 -0.51 -2.53 3.92; F5 0.60 -3.39 2.00; F6 2.54 0.53 3.91; P7 2.11 0.46 2.37; F8 3.17 1.73 1.99; F9 3.39 -0.61 2.00; Mo(s) 0.86 -0.86 -0.33; N(s) -0.90 0.90 -0.07; Mo(s) -2.29 -0.75 -0.24; Mo(s) 0.75 2.28 -0.24; Mo(s) -2.24 -3.72 -0.31; Mo(s) 0.74 -3.79 -0.27; Mo(s) 3.74 2.21 -0.31; Mo(s) 3.79 -0.75 -0.27"}, "doubts": ["Some of these results are doubtful; see the notes after them."], "notes_on_the_results": {"doubts": ["In DFT 1 of its 3 starts didn't stay whole, and the lowest of those became Mo(PF)F(PF3)* + F*, so this minimum may be a high and short-lived one, whose energy is no guide to how strongly the face binds it."]}, "run_times": ["a search for a fragment's poses with the learned potential PET-MAD (117 atoms): 2,069 s on 16 vCPUs (Intel Xeon).", "relaxations with a learned potential, and not DFT (117 atoms): 41 s on one shared H100.", "rev-vdW-DF2 relaxation of a slab, 4 runs (108 to 117 atoms): 56 to 985 s each on 16 vCPUs (AMD EPYC, Intel Xeon).", "rev-vdW-DF2 single point on a slab, with a search for lower electronic states, 3 runs (108 to 117 atoms): 31 to 1,487 s each on 16 vCPUs (AMD EPYC, Intel Xeon).", "r²SCAN+rVV10 single point on a slab, with a search for lower electronic states, 2 runs (108 to 117 atoms): 218 to 227 s each on 16 vCPUs (AMD EPYC).", "optB88-vdW single point on a slab, with a search for lower electronic states, 2 runs (108 to 117 atoms): 95 to 109 s each on 16 vCPUs (Intel Xeon).", "RPBE single point on a slab, with a search for lower electronic states, 2 runs (108 to 117 atoms): 117 to 122 s each on 16 vCPUs (AMD EPYC, Intel Xeon).", "rev-vdW-DF2 force constants of an adsorbate by finite differences in the DFT code, 2 runs (117 atoms): 504 to 620 s each on 16 vCPUs (AMD EPYC)."]}